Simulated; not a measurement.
{"formula": "CsCdZnCl5", "space_group": "C2/c", "property": "refractive index and optical absorption", "method": {"name": "r²SCAN+rVV10 by independent particles, moved to HSE06's gap, without excitons, local fields, phonons or spin–orbit coupling", "program": "dft", "known_error": "In our tests on 54 crystals with direct gaps over 1.2 eV, it missed the refractive index measured below the gap by 3% on average, while Abbe numbers were about a quarter too high, and absorption near the edge was often only half the measured."}, "notes": ["The onsets rest on HSE06's gap, which is too narrow in such halides, and leave out excitons, which lower a real edge and so take back part of that error. In our tests on five, that gap lay from 1.5 eV under the measured edge of absorption to 0.3 above it.", "The remaining notes are on the crystal's structure and ground state.", "The gap of a halide in r²SCAN+rVV10 is typically 25 to 35% too narrow, by our tests."], "structure": {"cell": {"a": 8.949, "b": 12.071, "c": 9.259, "beta": 112.49}, "sites": [["Cs", "4e", 0, 0.3539, 0.25], ["Cd", "4a", 0, 0, 0], ["Zn", "4e", 0, 0.6929, 0.25], ["Cl", "4e", 0, 0.0753, 0.25], ["Cl", "8f", 0.1065, 0.2021, 0.6099], ["Cl", "8f", 0.1904, 0.4124, 0.9361]], "relaxed_in": "r²SCAN+rVV10", "starting_structure": "a calculated one from the Alexandria database"}, "values": {"refractive_index_at_long_wavelengths": 1.73, "electronic_permittivity": 2.99, "refractive_index_at_589_nm": 1.76, "refractive_index_at_589_nm_by_polarisation": {"at 6° from a": 1.74, "along b": 1.76, "nearly perpendicular to the ab plane": 1.77}, "birefringence_at_long_wavelengths": 0.026, "birefringence_at_589_nm": 0.029, "abbe_number": 37, "onset_of_direct_absorption_at_1_per_μm_eV": 4.89, "onset_above_band_gap_eV": 0.15, "onset_of_direct_absorption_at_10_per_μm_eV": 5.56, "direct_absorption_at_589_nm_per_μm": 0, "efficiency_of_an_ideal_solar_cell_0.5_μm_thick_by_direct_absorption_percent": 0.0}, "ground_state": {"method": "r²SCAN+rVV10", "program": "dft", "energy_above_hull_meV_per_atom": 36, "magnetic_order": "none"}, "notes_on_the_results": {"notes": ["Every transition is moved up by 0.82 eV, which makes the least direct gap 4.82 eV, as in HSE06. The band gap in HSE06 is 4.74 eV, and without phonons nothing is absorbed between the two.", "The transition across r²SCAN+rVV10's least direct gap, at Γ, is allowed: its Kane energy 2|p|²/m is 1.63 eV, as a mean over polarisations. That is summed over the 2 transitions within about 0.03 eV of the lowest. Another strong transition lies only 0.12 eV higher, and isn't counted.", "Some polarisation reaches 1 per μm at 4.85 eV, and at 5.02 eV all of them do, a spread of 0.17 eV. The first polarisation lies at 39° from a and the last at 17° from c, 89° apart.", "Up to 12 eV, the mean ε₂, smoothed by 0.1 eV, has peaks of 2.6 at 7.5 eV, 3.6 at 9.7 eV and 4.1 at 10.6 eV."]}, "run_times": {"this_property": ["HSE06 single point with band energies (16 atoms, 18 k-points, bands at 5 k-points): 35 s on 16 vCPUs (Intel Xeon).", "r²SCAN+rVV10 single point with independent-particle optics (16 atoms, 45 k-points, 158 bands, k·p interpolation between the k-points): 2.3 min on 4 vCPUs (Intel Xeon).", "r²SCAN+rVV10 single point with independent-particle optics (16 atoms, 45 k-points, 1 k-point for the optics, 40 empty bands): 18 s on 16 vCPUs (Intel Xeon).", "Together these used 23 vCPU-minutes."]}}